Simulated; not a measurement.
{"formula": "Mg2Zn5Ga4", "space_group": "Immm", "property": "Bader charges", "method": {"name": "r²SCAN, with Bader's analysis of the density", "program": "our DFT code", "known_error": "In our tests on over 100 crystals, our DFT code's and VASP's mean charges of an element differed by 0.01 e in the median, and by about 0.3 e at most, in perchlorates, where our DFT code's match a calculation with all the electrons."}, "notes": ["Sites are numbered by element in the order of the structure's list, and are given only where an element's atoms differ by 0.05 e or more.", "A Bader charge is not an oxidation state: in a salt it's usually smaller, and in an alloy it also counts how the atoms share the space.", "Our own script averages the atoms' charges, and gives any maximum of the density on a bond between two like atoms of a non-metal or metalloid to those atoms.", "Electrons between the atoms, as in an electride, count as an atom's unless the density has a maximum there."], "structure": {"cell": {"a": 4.842, "b": 7.776, "c": 10.258}, "sites": [["Mg", "4g", 0, 0.2009, 0], ["Zn", "2b", 0, 0.5, 0.5], ["Zn", "8m", 0.2491, 0, 0.3704], ["Ga", "8l", 0, 0.294, 0.3081]], "relaxed_in": "r²SCAN", "starting_structure": "a calculated one from the Alexandria database"}, "values": {"mean_charges_e": {"Mg": 1.49, "Zn": -0.4, "Ga": -0.25}, "charges_of_unlike_sites_e": {"Zn1": -1.05, "Zn2": -0.24}, "mean_basin_volumes_Å3": {"Mg": 8.0, "Zn": 19.0, "Ga": 20.6}}, "ground_state": {"method": "r²SCAN", "program": "our DFT code", "energy_above_hull_meV_per_atom": 90, "magnetic_order": "none"}, "run_times": {"this_property": ["Our DFT code, r²SCAN single point with Bader charges (11 atoms, 540 k-points): 12 s on 16 vCPUs (AMD EPYC)."]}}